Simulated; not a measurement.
{"subject": "A step of wet etching: the Ge–Ge bond of GeH(GeH₃)₂–GeH₃, attacked in water by HF, with 3 further water molecules", "context": "The cluster is a free molecule that stands for one site of germanium, with no lattice to hold it. The etchant is met in dilute HF. Clusters and etchants are crossed systematically, so this needn't be a workable etch, and one step's rate isn't a film's etch rate.", "cluster_smiles": "[GeH3][GeH:1]([GeH3])[GeH3:2]", "etchant_smiles": "[FH:3]", "numbered_atoms": "1 is the centre, 2 leaves it, and 3 or an atom like it attacks. Protons on N, O, S and halogens are free to move, so the names are of the starting forms.", "total_charge": 0, "method": {"search": "A learned potential (OrbMol-v2), with a correction for the solvent that we fitted to DFT, searched at random for the complexes, intermediates and saddles, with protons passing directly or by way of the other molecules. It kept only paths on which the named etchant breaks the named bond, though a water may bind the centre too, and which leave the cluster's other bonds whole. So an attack by another of the molecules, on another bond or on a capping group may be faster. Most of that search ran on a quicker network that we taught to copy the potential, which then refined the lowest. All structures are closed shells, so no path by way of radicals, or of the solid's own electrons and holes, was searched.", "structures_and_vibrations": "B3LYP-D4 in PySCF, in a C-PCM continuum of water with SMD's radii (but at least 2 Å for metals), then converged the lowest candidates, followed each saddle downhill to both its ends by relaxations in short steps, and gave the vibrations, by differences of its forces. Its basis is def2-SVP on H to F, and def2-TZVP on heavier atoms without the main groups' f functions, with diffuse functions on N, chalcogens and halogens. Every structure, vibration and energy here is from DFT or beyond. ", "energies": "Final energies are single points by PySCF, in the def2-TZVPD basis with density fitting, in SMD's continuum of water at 25 °C, with SMD18's radii for Br and I and at least 2 Å for each metal. Elements past Kr have def2's scalar-relativistic core potentials, and there is no other relativity, no spin–orbit coupling and no counterpoise correction. The second continuum is C-PCM, with 1.2 times the van der Waals radii (1.32 Å for H, and at least 2.4 Å for metals) and no surface tensions. The values in a vacuum are on the same structures. There most ions with two or more negative charges don't bind their last electrons, which only the basis holds in. CCSD(T) is a composite estimate of its basis limit in a vacuum, with ωB97M-V's solvation energy added: Hartree–Fock in quadruple zeta, MP2's correlation extrapolated from triple and quadruple zeta (both by PySCF), and Psi4's DLPNO-CCSD(T) less its local MP2 in triple zeta, with its normal cut-offs, but for a tight one on pairs and looser ones on triples. The bases are jun-cc-pV(n+d)Z for H, B to F and Al to Cl, cc-pwCVnZ for the d block, and aug-cc-pwCVnZ less its highest diffuse shell for the heavier p block, with core potentials from Cu on. The d block's outer cores and the heavier p block's d shells are correlated, and other cores are frozen. On 14 small reactions of ours, the local approximation was 0.014 eV (0.6% of their mean size) from canonical CCSD(T) on average, and at most 0.04 eV (3%), and bound every complex a little too weakly.", "charges_and_bond_orders": "Charges, Wiberg's bond orders (both in intrinsic atomic orbitals) and frontier levels are ωB97M-V's in SMD. Atoms are numbered by their lines in that point's own structure, and angles are in degrees.", "free_energies": "A free energy adds to each method's energy the zero-point and thermal terms of a rigid rotor and harmonic oscillator, with Grimme's free-rotor entropy for soft modes, at 1 mol/L. Each state is the lowest arrangement that was found for it, with no symmetry number or entropy of conformers, so values are for one bond. Changes of conformer and of hydrogen bonds, the moves of protons away from an intermediate's centre or within the reactants' and products' complexes, and a metal's uptake of water are all taken to be fast.", "barriers_and_rates": "The barrier is the largest rise in free energy along the path, from the separate reactants, their complex, or any intermediate that is reached before that rise's top. B3LYP-D4, with estimated thermal terms, judges which minima off the path are so reached. But where such a minimum seemed deep enough to raise the barrier, and its way in lay within about 30 kJ/mol of that top, ωB97M-V at 25 °C settles it for all methods. Every method's barrier is along the path that is lowest by ωB97M-V, which needn't be its own lowest. Rates are Eyring's, with no tunnelling or recrossing. The continuum is that of pure water at 25 °C at every temperature, which is a rough stand-in for a hot or concentrated bath, and its own entropy is counted in the energy. Bringing molecules together costs a gas's entropy here, so a barrier from the separate reactants probably grows too fast with temperature, by roughly 15 kJ/mol in 100 K, and these rates give no reliable activation energy."}, "known_errors": "These calculations missed their check against measurements, in every method. On 31 measured rates of molecules in water, ωB97M-V's barriers are 13 kJ/mol (17%) off on average, which is over a hundredfold in rate. It orders 49 of 53 clearly different pairs of molecules' rates rightly, but its differences are about as far off as the measured ones are large. Against 19 etch rates of Si, Ge and their compounds, each taken as one site's barrier, it's 27 kJ/mol (30%) off, and orders only 16 of 21 clear pairs rightly, so it doesn't predict selectivities. Its 22 activation energies are 30 kJ/mol (51%) too low on average. No molecule tested an oxidation, fluoride's attack on Si, or any bond of Si or Ge but Si–O, and nothing tested HfO₂, ZrO₂, a low-k film or any III–V compound but AlN. For bonds of Ge, ωB97M-V rightly makes SiGe slower than Si in TMAH, but with a barrier 40 kJ/mol (46%) too high. That of Ge in H₂O₂ is 57 (83%) too high, which wrongly makes it slower than Si there, though it really etches far faster. In our own tests, three new searches in place of the one, with an earlier and less thorough way of following them up, moved 102 barriers by 4 kJ/mol (6%) on average, 13 of them by over 10, and by at most 26. Converging and vibrating the structures again in a triple-zeta basis on every atom moved 21 smaller cases' barriers by 1.2 kJ/mol (1.4%) on average, and by at most 4. The forces leave out the grid's response. Adding it, on a finer grid, moved 34 structures' free energies by 0.3 kJ/mol on average (0.4% of a typical barrier), and by at most 3.", "separate_reactants": {"about": "The zero of every level is the cluster alone at 1 mol/L, and the etchant together with its waters at 1 mol/L, each in the continuum.", "cluster": {"centre": "Ge2", "centre's_charge": 0.02, "centre's_neighbours": [{"atoms": "Ge2–Ge4", "group": "GeH₃, which leaves", "length_ang": 2.438, "bond_order": 0.99, "charge": 0.28}, {"atoms": "Ge2–Ge1", "group": "GeH₃", "length_ang": 2.437, "bond_order": 0.99, "charge": 0.28, "angle_from_the_leaving_atom": 110}, {"atoms": "Ge2–Ge3", "group": "GeH₃", "length_ang": 2.438, "bond_order": 0.99, "charge": 0.28, "angle_from_the_leaving_atom": 110}, {"atoms": "Ge2–H8", "group": "H", "length_ang": 1.548, "bond_order": 0.96, "charge": -0.07, "angle_from_the_leaving_atom": 109}], "highest_filled_eV": -9.278, "lowest_empty_eV": 1.232}, "etchant_with_its_waters": {"molecules": "HF + 3 H₂O", "highest_filled_eV": -11.694}}, "mechanism": "direct: no adduct of the new group was found to lie on the path", "lowest_path_found": [{"point": "the reactants' complex", "molecules": "Ge₄H₁₀ + HF + 3 H₂O", "free_energy_at_25_C_kJ_per_mol": {"ωB97M-V": 27.0, "PBE0-D3(BJ)": 25.7, "r²SCAN-D4": 26.9, "LC-ωPBE-D3(BJ)": 25.1, "ωB97M-V in C-PCM": 47.0}, "energy_without_thermal_terms_by_ωB97M-V_kJ_per_mol": -25.6, "centre": "Ge2", "centre's_charge": 0.02, "centre's_neighbours": [{"atoms": "Ge2–Ge4", "group": "GeH₃, which leaves", "length_ang": 2.44, "bond_order": 0.99, "charge": 0.27}, {"atoms": "Ge2–Ge1", "group": "GeH₃", "length_ang": 2.437, "bond_order": 0.99, "charge": 0.28, "angle_from_the_leaving_atom": 110}, {"atoms": "Ge2–Ge3", "group": "GeH₃", "length_ang": 2.439, "bond_order": 0.99, "charge": 0.28, "angle_from_the_leaving_atom": 112}, {"atoms": "Ge2–H12", "group": "H", "length_ang": 1.549, "bond_order": 0.96, "charge": -0.06, "angle_from_the_leaving_atom": 108}]}, {"point": "saddle 1", "what": "Between the two ends of its descents, Ge2–F5 forms, Ge2–Ge4 breaks, H19 moves from F5 to O7, H20 moves from O6 to O8, H23 moves from O7 to O6 and H25 moves from O8 to Ge4.", "unstable_mode_per_cm": "207i", "that_mode_mostly_changes": ["Ge4–H25", "O8–H25"], "free_energy_at_25_C_kJ_per_mol": {"ωB97M-V": 164.5, "PBE0-D3(BJ)": 169.9, "r²SCAN-D4": 161.4, "LC-ωPBE-D3(BJ)": 177.0, "ωB97M-V in C-PCM": 178.5}, "energy_without_thermal_terms_by_ωB97M-V_kJ_per_mol": 121.6, "centre": "Ge2", "centre's_charge": 0.56, "centre's_neighbours": [{"atoms": "Ge2–Ge4", "group": "GeH₃, which leaves", "length_ang": 3.541, "bond_order": 0.07, "charge": -0.26}, {"atoms": "Ge2–Ge1", "group": "GeH₃", "length_ang": 2.444, "bond_order": 0.97, "charge": 0.29, "angle_from_the_leaving_atom": 82}, {"atoms": "Ge2–Ge3", "group": "GeH₃", "length_ang": 2.445, "bond_order": 0.97, "charge": 0.27, "angle_from_the_leaving_atom": 79}, {"atoms": "Ge2–F5", "group": "F", "length_ang": 1.869, "bond_order": 0.52, "charge": -0.6, "hydrogen_bonds_accepted": 1, "angle_from_the_leaving_atom": 175}, {"atoms": "Ge2–H12", "group": "H", "length_ang": 1.537, "bond_order": 0.94, "charge": -0.08, "angle_from_the_leaving_atom": 78}], "other_changing_bonds": [{"atoms": "Ge4–H25", "length_ang": 2.04, "bond_order": 0.35}, {"atoms": "O6–H20", "length_ang": 1.49, "bond_order": 0.21}, {"atoms": "O8–H20", "length_ang": 1.045, "bond_order": 0.62}, {"atoms": "O8–H25", "length_ang": 1.109, "bond_order": 0.53}]}, {"point": "the products' complex", "molecules": "Ge₃H₇F + GeH₄ + 3 H₂O", "free_energy_at_25_C_kJ_per_mol": {"ωB97M-V": 38.5, "PBE0-D3(BJ)": 57.4, "r²SCAN-D4": 50.7, "LC-ωPBE-D3(BJ)": 45.0, "ωB97M-V in C-PCM": 62.3}, "energy_without_thermal_terms_by_ωB97M-V_kJ_per_mol": -3.3, "centre": "Ge2", "centre's_charge": 0.6, "centre's_neighbours": [{"atoms": "Ge2–Ge4", "group": "GeH₄, which leaves", "length_ang": 4.739, "bond_order": 0, "charge": 0.39}, {"atoms": "Ge2–Ge1", "group": "GeH₃", "length_ang": 2.446, "bond_order": 0.97, "charge": 0.29}, {"atoms": "Ge2–Ge3", "group": "GeH₃", "length_ang": 2.444, "bond_order": 0.97, "charge": 0.28}, {"atoms": "Ge2–F5", "group": "F", "length_ang": 1.857, "bond_order": 0.54, "charge": -0.57, "hydrogen_bonds_accepted": 2}, {"atoms": "Ge2–H12", "group": "H", "length_ang": 1.545, "bond_order": 0.95, "charge": -0.07}], "imaginary_modes_counted_as_real_per_cm": ["37i"]}], "barrier": {"at_25_C_kJ_per_mol": {"ωB97M-V": 164.5, "PBE0-D3(BJ)": 169.9, "r²SCAN-D4": 161.4, "LC-ωPBE-D3(BJ)": 177.0, "ωB97M-V in C-PCM": 178.5}, "range_over_the_methods_kJ_per_mol": 17.1, "that_range_as_percent_of_ωB97M-V's_barrier": 10, "by_ωB97M-V_it_runs": "from the separate reactants to saddle 1", "its_parts_by_ωB97M-V_kJ_per_mol": {"energy_in_a_vacuum": 155.8, "the_continuum": -34.2, "zero_point_energy": -6.6, "thermal_enthalpy": 2.2, "minus_T_times_entropy": 47.4}, "the_same_rise_by_the_structures'_B3LYP-D4_kJ_per_mol": 172.0}, "rates": [{"celsius": 25, "barrier_by_ωB97M-V_kJ_per_mol": 164.5, "log10_of_the_rate_per_second_with_1_mol_per_L_of_etchant": {"ωB97M-V": -16.0, "PBE0-D3(BJ)": -17.0, "r²SCAN-D4": -15.5, "LC-ωPBE-D3(BJ)": -18.2, "ωB97M-V in C-PCM": -18.5}, "log10_of_the_dilute_rate_constant_from_the_separate_reactants_by_ωB97M-V_L_per_mol_s": -16.0}, {"celsius": 80, "barrier_by_ωB97M-V_kJ_per_mol": 173.8, "log10_of_the_rate_per_second_with_1_mol_per_L_of_etchant": {"ωB97M-V": -12.8, "PBE0-D3(BJ)": -13.7, "r²SCAN-D4": -12.4, "LC-ωPBE-D3(BJ)": -14.7, "ωB97M-V in C-PCM": -14.9}}], "net_reaction": {"about": "That bond's reaction with the neutral reagent, between separate molecules in the continuum with no explicit water, each at 1 mol/L but for water, which is pure. Against eight measured equilibria, ωB97M-V's net reactions are 28 kJ/mol (109%) too favourable for the four in which HF replaces a borate's OH, and 6 (47%) off on average for the rest. Against the NBS tables (Wagman et al., J. Phys. Chem. Ref. Data 11, Suppl. 2, 1982), ωB97M-V in SMD hydrates a lone HF 14 kJ/mol (43%) too weakly, and a water 4 kJ/mol (16%) too strongly, which by itself makes the side with HF too high.", "smiles": "F + [GeH3][GeH]([GeH3])[GeH3] >> [F][GeH]([GeH3])[GeH3] + [GeH4]", "free_energy_at_25_C_kJ_per_mol": {"ωB97M-V": -18.9, "PBE0-D3(BJ)": -3.6, "r²SCAN-D4": -17.3, "LC-ωPBE-D3(BJ)": -12.0, "CCSD(T)": -6.6, "ωB97M-V in C-PCM": -13.5}, "energy_without_thermal_terms_by_ωB97M-V_kJ_per_mol": -5.9}, "other_saddles_or_held_points": {"about": "These are the structures' own B3LYP-D4 energies, with no thermal terms, above the reactants' complex. None is on the paths above.", "list": [{"between": ["the products' complex", "an intermediate with the bond broken and a new group on the centre"], "is_a_saddle": true, "energy_kJ_per_mol": 144.9, "changing_bonds_ang": ["Ge–H 2.16", "O–H 1.05", "O–H 1.14", "O–H 1.29"]}, {"between": ["the reactants' complex", "an intermediate with the bond broken and a new group on the centre"], "is_a_saddle": true, "energy_kJ_per_mol": 150.0, "changing_bonds_ang": ["Ge–Ge 3.56", "Ge–F 1.87", "O–H 1.04", "O–H 1.49"]}, {"between": ["the reactants' complex", "an intermediate with the bond broken and nothing in its place"], "is_a_saddle": true, "energy_kJ_per_mol": 170.8, "changing_bonds_ang": ["Ge–Ge 2.73", "Ge–H 1.82", "F–H 1.43"]}]}, "starts_in_the_search": 8818, "series": ["Ge–GeH₃, with H or GeH₃ on the centre, in which what changes is the number of GeH₃ groups on the centre", "GeH–GeH₃, with SiH₃ or GeH₃ on the centre, in which what changes is the number of GeH₃ groups on the centre", "MH with three M′H₃ groups, one of which leaves, in which what changes is the elements M and M′", "GeH(GeH₃)₂–GeH₃ with each etchant"], "structures_ang": {"the separate cluster": ["Ge -1.952 -0.707 1.010", "Ge -0.328 0.468 -0.377", "Ge 1.312 1.591 1.034", "Ge 0.790 -1.099 -1.873", "H -2.678 0.264 1.966", "H -1.239 -1.776 1.866", "H -3.017 -1.417 0.147", "H -1.069 1.530 -1.226", "H 0.633 2.601 1.985", "H 2.067 0.556 1.895", "H 2.350 2.356 0.183", "H 1.827 -0.380 -2.762", "H 1.528 -2.177 -1.052", "H -0.224 -1.810 -2.795"], "the reactants' complex": ["Ge -0.423 -3.029 1.367", "Ge -1.660 -0.937 1.183", "Ge -0.707 0.740 2.675", "Ge -1.716 -0.195 -1.141", "F 2.616 -0.220 -2.347", "O 1.059 2.021 -2.975", "O 2.102 0.012 -0.001", "O 0.871 2.374 -0.239", "H 1.043 -2.812 0.927", "H -0.408 -3.552 2.819", "H -1.029 -4.125 0.464", "H -3.120 -1.192 1.633", "H 0.831 0.644 2.712", "H -1.231 0.543 4.115", "H -1.088 2.166 2.218", "H -2.858 -0.909 -1.898", "H -0.393 -0.525 -1.857", "H -1.956 1.326 -1.239", "H 2.400 -0.165 -1.346", "H 1.600 1.208 -2.904", "H 0.204 1.716 -3.317", "H 1.495 -0.682 0.307", "H 1.583 0.866 0.030", "H 0.843 2.339 -1.227", "H -0.057 2.387 0.041"], "saddle 1": ["Ge -2.294 -2.277 0.941", "Ge -0.292 -0.883 0.787", "Ge -0.478 1.494 1.328", "Ge -1.939 0.352 -2.094", "F 0.710 -1.478 2.249", "O 2.656 1.235 -0.419", "O 3.137 -0.301 1.766", "O 1.190 0.436 -2.321", "H -1.970 -3.500 1.823", "H -3.437 -1.474 1.586", "H -2.726 -2.756 -0.455", "H 0.689 -1.286 -0.325", "H -1.902 1.772 1.843", "H 0.534 1.808 2.450", "H -0.192 2.394 0.117", "H -2.509 1.664 -2.774", "H -2.716 -0.718 -2.962", "H -2.899 0.345 -0.837", "H 2.336 -0.802 2.029", "H 1.739 0.757 -1.491", "H 2.343 2.078 -0.056", "H 3.812 -0.976 1.594", "H 2.799 0.643 0.369", "H 1.307 1.100 -3.025", "H 0.101 0.375 -2.124"], "the products' complex": ["Ge 2.284 1.188 -1.804", "Ge 2.023 -0.432 0.010", "Ge 0.188 -2.045 -0.034", "Ge -1.795 0.457 -2.652", "F 1.637 0.648 1.470", "O -2.064 -0.378 2.671", "O -0.949 1.703 1.236", "O 0.531 -0.733 3.723", "H 1.697 0.609 -3.101", "H 3.780 1.498 -2.006", "H 1.537 2.475 -1.419", "H 3.358 -1.050 0.483", "H 0.262 -2.947 1.211", "H -1.160 -1.311 -0.068", "H 0.343 -2.902 -1.304", "H -3.091 -0.007 -1.966", "H -0.996 1.352 -1.691", "H -0.943 -0.763 -3.033", "H -0.403 -0.675 3.420", "H -2.141 1.264 -3.917", "H -2.211 -1.099 2.040", "H -0.014 1.432 1.312", "H -1.749 0.374 2.113", "H 1.023 -0.276 3.018", "H -1.147 1.619 0.289"]}, "run_times": ["search by a learned potential (OrbMol-v2) plus a model of solvation (25 atoms): 802 s on 32 vCPUs (AMD EPYC).", "convergence of saddles, with the descents to their ends, by B3LYP-D4 in C-PCM water, in PySCF, 5 runs (25 atoms): 399 to 1,359 s each on 8 vCPUs (AMD EPYC, Intel Xeon).", "relaxation of the lowest candidates by B3LYP-D4 in C-PCM water, in PySCF, 3 runs (14 to 25 atoms): 34 to 495 s each on 8 vCPUs (AMD EPYC, Intel Xeon).", "vibrations by B3LYP-D4 in C-PCM water, in PySCF, 4 runs (14 to 25 atoms): 192 to 1,206 s each on 16 vCPUs (AMD EPYC).", "search by a learned potential (OrbMol-v2) plus a model of solvation, 3 runs (11 to 14 atoms): 23 to 238 s each on 16 vCPUs (AMD EPYC).", "relaxation of the lowest candidates by B3LYP-D4 in C-PCM water, in PySCF, 4 runs (2 to 11 atoms): 12 to 118 s each on 4 vCPUs (AMD EPYC).", "vibrations by B3LYP-D4 in C-PCM water, in PySCF, 4 runs (2 to 11 atoms): 7 to 311 s each on 4 vCPUs (AMD EPYC).", "search by a learned potential (OrbMol-v2) plus a model of solvation, 2 runs (2 to 5 atoms): 11 to 15 s each on 4 vCPUs (AMD EPYC).", "def2-TZVPD single points in PySCF, in four functionals in SMD water, and in ωB97M-V also in C-PCM and a vacuum, 8 runs (2 to 25 atoms): 11 to 1,045 s each on 4 vCPUs (AMD EPYC, Intel Xeon)."]}